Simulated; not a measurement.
{"property": "XPS core-level shifts at a defect", "host": "β-Si₃N₄", "formula": "Si3N4", "space_group": "P6_3/m", "defect": "Pt on a site of Si", "symbol": "Pt_Si(-2)", "charge": -2, "series": ["Core-level shifts of Pt in β-Si₃N₄", "Core-level shifts of the host's atoms around a guest on a site of Si in β-Si₃N₄"], "method": "Every value is calculated by DFT, and not measured, in the plane-wave PAW program VASP 6.6.1. The cell has 168 sites, on a lattice from r²SCAN in our DFT code, with one mean-value k-point, a cutoff of 410 eV and the PAW files N, Pt and Si_GW. The start is the lowest state of this charge in an earlier search of many sites, shapes and spins, in r²SCAN and HSE06. Its relaxation is in the meta-GGA r²SCAN, as a closed shell. That state's bonds, charges and core levels are used to choose at most three atoms, within 5.5 Å of the defect. On that structure, r²SCAN, the screened hybrid HSE06 and the GGA PBEsol give each one's binding energy as the difference of two total energies (ΔSCF), without and with a whole core hole. Its electron leaves the cell, the valence electrons relax, and the atoms and the other core electrons are held. The hole has no spin, and there is no spin–orbit coupling. Such an energy holds a constant of the PAW file, so only its shift is given, from a reference in the same supercell. Our own code aligns each cell with the perfect one by its far atoms' core levels, and takes out the potential of a charged defect's images, as Kumagai and Oba's point charges (Phys. Rev. B 89, 195205) in the crystal's calculated static permittivity. Bader charges are from critic2, with the smooth valence density summed in the whole density's basins, so they can differ from all-electron ones. The warm-ups start from neutral atoms' density, which in a charged cell draws a harmless warning from VASP's mixer (BRMIX).", "definitions": "A positive shift is to a higher binding energy. It's that between two peaks of one sample, with one Fermi level, in the limit of few defects. A defect that moves the Fermi level also moves all the peaks together, which isn't counted. A charged defect's own potential is counted, with no screening by free carriers or by a nearby defect of the other sign. The initial-state part is from the Kohn–Sham core level in the ground state, and the screening part is the rest, which is negative where the electrons screen the hole better than at the reference. The final state is the one that an SCF with a closed shell reached, and there are no satellites, widths or intensities. Few atoms lie beside a dilute defect, so a shift doesn't show that its peak could be seen. A small v is a vacancy.", "lab_check": "This method missed its lab check, whose mark was a mean miss of 25%. On 36 shifts of a host's atom with one or two known bonds changed, r²SCAN's mean miss was 0.63 eV, or 56% of the measured shifts' mean size (59% in HSE06 and 52% in PBEsol). Of the 34 that were measured at 0.3 eV or more, it gave 33 the right sign and 1 almost no shift, but it gave the smaller shift of Si–H in silicon the wrong sign. All are lines of O, C, Si, Ge or As, so no metal's line was checked, and none was measured at a lone defect in a bulk crystal. They are of the same bond at a surface, at an interface or in a film, where its strain, screening and charge differ. Our shift was too large in 13 of the 14 where our defect was charged (mostly O–H), and too small in 15 of the 22 where it was neutral. On 6 shifts between two forms of a guest, mostly in heavily doped or implanted samples, r²SCAN's mean miss was 2.55 eV (89%), with every sign right. Most of that miss is from two shifts in SiO₂ between forms of opposite charge, which it made about 2.5 times too large.", "known_error": "In our tests in r²SCAN, a cell about twice as large moved 35 shifts at 16 charged defects by a mean 0.02 eV (1.5% of their mean size) and at most 0.08, and 12 shifts at 6 neutral ones by a mean 0.04 eV (6%) and at most 0.15, at a deep defect in silicon. A cutoff of 600 eV with harder PAW files for the light elements moved 20 shifts by a mean 0.01 eV (0.7%). Like atoms' core levels in the perfect cells differ by up to 0.04 eV, and mostly by under 0.01, so a shift of under 0.1 eV means little. Searching 47 defects again, with three times the random moves, found a state that was over 0.1 eV lower at 5 of their 154 stable charges (3%), all in oxides.", "notes": ["In the search for starts, another spin was too close to this closed shell to tell which is lower.", "In our tests on a few gas molecules, the frozen core of this PAW file for Si made Si 2p shifts about 10% larger than all-electron ΔSCF's in PySCF with bonds to F or Cl, and about 20% with bonds to O."], "lines": [{"line": "Pt 4f", "atom": "Pt1", "which": "the defect's own Pt", "neighbours_in_r²SCAN": "4 N at 1.92 to 2.34 Å and 1 Si at 2.42 Å", "Bader_charge_in_r²SCAN_e": 0.43, "against": "the line of Pt_Si(0) in the same crystal", "note": "With the hole in the reference the lowest empty level lies only 0.17 eV in PBEsol above the highest filled one, at this k-point. So some charge may have fallen towards that hole, or another final state may lie close by, and this shift is less sure.", "shift_eV": {"r²SCAN": -3.09, "HSE06": -3.4, "PBEsol": -2.86}, "agreement_between_methods": "The three methods agree on the sign. They span 0.54 eV, or 17% of their mean size.", "parts_in_r²SCAN_eV": {"initial_state": -3.45, "screening": 0.36}, "alignment_and_images_included_in_r²SCAN_eV": -0.84, "reference_sites_in_r²SCAN": [{"neighbours": "5 N at 1.88 to 2.45 Å", "Bader_charge_e": 1.0}]}, {"line": "N 1s", "atom": "N3", "which": "the N whose bonds the defect changes most, or one of several such, which is on or near a site of its own, 2.0 Å from the nearest part of the defect", "neighbours_in_r²SCAN": "2 Si at 1.67 to 1.69 Å and 1 Pt at 2.01 Å", "Bader_charge_in_r²SCAN_e": -1.9, "against": "the line of N on the same kind of site in the perfect crystal", "shift_eV": {"r²SCAN": -1.74, "HSE06": -1.74, "PBEsol": -1.64}, "shift_from_the_mean_line_of_all_its_sites_eV": {"r²SCAN": -2.05, "HSE06": -2.04, "PBEsol": -1.92}, "agreement_between_methods": "The three methods agree on the sign. They span 0.10 eV, or 6% of their mean size.", "parts_in_r²SCAN_eV": {"initial_state": -1.09, "screening": -0.65}, "alignment_and_images_included_in_r²SCAN_eV": -0.78, "reference_sites_in_r²SCAN": [{"share": 0.75, "neighbours": "3 Si at 1.73 to 1.74 Å", "Bader_charge_e": -2.31, "shift_from_the_mean_eV": 0.1}, {"is_this_atom's": true, "share": 0.25, "neighbours": "3 Si at 1.73 Å", "Bader_charge_e": -2.31, "shift_from_the_mean_eV": -0.3}]}, {"line": "Si 2p", "atom": "Si6", "which": "the Si whose bonds the defect changes most, or one of several such, which is on or near a site of its own, 2.4 Å from the nearest part of the defect", "neighbours_in_r²SCAN": "4 N at 1.69 to 1.80 Å and 1 Pt at 2.42 Å", "Bader_charge_in_r²SCAN_e": 3.06, "against": "the line of Si in the perfect crystal", "shift_eV": {"r²SCAN": -1.62, "HSE06": -1.57, "PBEsol": -1.58}, "agreement_between_methods": "The three methods agree on the sign. They span 0.05 eV, or 3% of their mean size.", "parts_in_r²SCAN_eV": {"initial_state": -1.39, "screening": -0.23}, "alignment_and_images_included_in_r²SCAN_eV": -0.77, "reference_sites_in_r²SCAN": [{"neighbours": "4 N at 1.73 to 1.74 Å", "Bader_charge_e": 3.08}]}], "structure_in_r²SCAN": {"shape": "One Pt lies 0.47 Å from a 4-fold site of Si, with 4 N at 1.92 to 2.34 Å and 1 Si at 2.42 Å.", "largest_force_eV_per_Å": 0.03, "triplet_above_the_closed_shell_at_this_structure_and_k_point_eV": 0.55, "nearest_and_most_shifted_atoms": {"columns": "atom, x, y and z (Å from the defect's middle), Bader charge (e), and initial-state shift (eV; N 1s, Pt 4f and Si 2p) from its own site in the perfect crystal, or for one of the defect's own atoms from its reference", "rows": ["Pt1 0.000 0.000 0.000 +0.43 -3.45", "N2 0.213 1.279 -1.415 -1.93 -1.42", "N3 1.513 -1.219 0.513 -1.90 -1.09", "N4 -1.358 -1.398 0.505 -1.99 -1.60", "N5 0.055 1.023 2.105 -2.17 -2.80", "Si6 0.042 -0.072 -2.418 +3.06 -1.39", "Si7 -2.125 -1.632 -0.987 +3.08 -1.14", "Si8 -0.115 2.849 -1.035 +3.08 -1.35", "N9 -1.370 -1.114 -2.484 -2.32 -1.09", "Si10 3.010 -0.427 0.463 +3.08 -1.00", "N11 1.461 -1.101 -2.510 -2.31 -0.96", "Si12 1.213 -2.863 0.472 +3.08 -1.18", "N13 2.866 1.312 0.458 -2.31 -0.84", "Si14 -0.142 2.638 1.943 +3.08 -1.57", "Si15 -2.149 -1.631 1.951 +3.08 -1.33", "N16 -0.960 3.157 0.458 -2.32 -0.90", "Si17 0.036 -0.021 3.358 +3.08 -1.68"]}, "references": {"Pt_Si(0)": "One Pt lies 0.42 Å from a 4-fold site of Si, with 5 N at 1.88 to 2.45 Å."}, "primitive_cell_Å": ["0.0000 0.0000 -2.9061", "3.8027 -6.5865 0.0000", "-7.6055 0.0000 0.0000"], "supercell_matrix": [[0, 2, 1], [0, 1, -1], [-4, -1, 0]], "nearest_image_Å": 13.2}, "run_times": ["r²SCAN relaxation in VASP, with core levels and a triplet's single point, 2 runs (168 atoms): 612 to 637 s each on 16 vCPUs (AMD EPYC, Intel Xeon).", "r²SCAN relaxation of the perfect cell in VASP, with core levels and Bader charges (168 atoms): 447 s on 16 vCPUs (AMD EPYC).", "r²SCAN single point in VASP, and its Bader charges in critic2, 3 runs (168 atoms): 214 to 287 s each on 16 vCPUs (AMD EPYC, Intel Xeon).", "r²SCAN single points without a core hole and with each, in VASP, from a semilocal warm-up, 4 runs (168 atoms): 382 to 1,381 s each on 16 vCPUs (AMD EPYC).", "HSE06 single point without a core hole, in VASP, from a semilocal warm-up, 3 runs (168 atoms): 684 to 1,063 s each on 16 vCPUs (AMD EPYC, Intel Xeon).", "HSE06 single point with a core hole, in VASP, from a semilocal warm-up, 7 runs (168 atoms): 758 to 1,205 s each on 16 vCPUs (AMD EPYC, Intel Xeon).", "PBEsol single points without a core hole and with each, in VASP, from a semilocal warm-up, 4 runs (168 atoms): 148 to 443 s each on 16 vCPUs (Intel Xeon).", "PBEsol single point without a core hole, in VASP, from a semilocal warm-up (168 atoms): 168 s on 16 vCPUs (AMD EPYC)."]}